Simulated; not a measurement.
{"formula": "Ag(O2)F2", "space_group": "C2/m", "property": "magnetic ordering temperature, exchange couplings and magnons", "method": {"name": "r²SCAN+rVV10 fit to collinear orders' energies, with a classical Monte Carlo", "program": "The DFT code and UppASD 6.0.2", "known_error": "Our tests had too few crystals with such spins to give its error."}, "notes": ["The couplings are from the energies of collinear orders, with the relaxed crystal held. 26 runs were made, in cells of up to 20 atoms. The k-meshes have 60 to 162 points. The order's distortion, which is averaged out of the structure, is left out of these runs too. It lowers the calculated order, so the model can understate that order's stability and its ordering temperature.", "The Curie–Weiss temperature is much rougher than an ordering temperature, and can have the wrong sign where couplings compete.", "With the same couplings, quantum spins S would have mean-field and Curie–Weiss temperatures (S + 1)/S times as large as these classical ones.", "The remaining notes are on the crystal's structure and ground state.", "Without a U, the gap in r²SCAN+rVV10 of a compound with moments on an open d shell can be several times too narrow.", "r²SCAN+rVV10 can choose the wrong magnetic order, or give one to a crystal that really has none."], "caution": "Some of these results are doubtful; see the notes after them.", "values": {"neel_temperature_K": null}, "structure": {"cell": {"a": 6.828, "b": 3.283, "c": 6.555, "beta": 88.46}, "sites": [["Ag", "2a", 0, 0, 0], ["O", "4i", 0.0723, 0, 0.5507], ["F", "4i", 0.3624, 0, 0.8627]], "relaxed_in": "r²SCAN+rVV10", "starting_structure": "a calculated one from the Alexandria database"}, "ground_state": {"method": "r²SCAN+rVV10", "program": "dft", "energy_above_hull_meV_per_atom": 58, "magnetic_order": "antiferromagnetic"}, "notes_on_the_results": {"notes": ["The fit is too poor for any of the figures below to be given as a value. Such a misfit comes from couplings of more than two spins, from orbitals that are filled differently in different orders, or from longer couplings than could be fitted.", "They are fitted to E = −Σ J e·e over pairs of unit vectors, so a positive J favours parallel spins. There are 7 couplings, out to 7.3 Å, which take in those of longer bonds. Of the couplings, 6 are too small to tell from none, and taken as none. The fit misses the energies by 310 meV per spin, where those energies span 1200 meV per spin. The spins are Ag 3.0 μB, as their shares of the net moment when all are parallel. Divalent silver is like divalent copper, for which KCuF₃ came out over four times too warm, and it has hardly been tested here.", "The chief couplings in meV, each with the first atom's number of such neighbours: Ag–Ag +288.7 (2 at 6.55 Å).", "All of one atom's couplings add up to: Ag +577 meV.", "In the model this order is stable against every small turn, so no spiral, canting or other order lies lower.", "In a classical Monte Carlo (UppASD) it orders at 46 K, against 2230 K in mean field. Its couplings of over a twentieth of the strongest join the spins only into chains. The Monte Carlo's figure then rests on what little holds the order together, and on the shape of the sample that was simulated, so it isn't given as a value. Whether and where the real crystal orders would also depend on quantum fluctuations and on the anisotropy, which is left out. The Curie–Weiss temperature is +2230 K for these classical spins.", "Magnons, by UppASD's linear spin-wave theory without anisotropy: their band is 770 meV wide, and a softer mode lies below the long waves, so no speed is given for them.", "The remaining notes are on the crystal's structure and ground state.", "In its magnetic order, a distortion strains the crystal by up to 0.5% and shifts atoms by up to 0.02 Å, which is averaged out in the structure that is given."]}, "run_times": {"this_property": ["r²SCAN+rVV10 single point, 24 runs (spin-polarised): from 5 s (10 atoms, 162 k-points) to 21 s (20 atoms, 80 k-points) on 16 vCPUs (AMD EPYC), summing to 4.3 min.", "r²SCAN+rVV10 single point, 2 runs (10 atoms, 126 k-points, spin-polarised): 15 to 19 s each on 4 vCPUs (Intel Xeon).", "UppASD, classical Heisenberg Monte Carlo temperature scan with the model's ground state and spin waves (2 spins and 2 couplings per cell, supercells of some thousands of spins): 33 s on 16 vCPUs (AMD EPYC).", "Together these used 80 vCPU-minutes."]}}